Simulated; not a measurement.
{"formula": "KAgCoBr4", "space_group": "I-4", "property": "magnetic ordering temperature, exchange couplings and magnons", "method": {"name": "r²SCAN+U+rVV10 (U = 2.3 eV on Co) fit to collinear orders' energies, with a classical Monte Carlo", "program": "The DFT code and UppASD 6.0.2", "known_error": "On oxides and fluorides with a U it was mostly too low, and came within a quarter of the measured ordering temperature for 7 of 9 in our first test but only 1 of 11 in a second, where it gave 0.1 to 2 times the measured one, and it was far too high for a ferromagnetic iodide."}, "notes": ["These values belong to the calculated collinear order, which may well not be the real one, and another order would have others.", "The couplings are from the energies of collinear orders, with the relaxed crystal held. 12 runs were made, in cells of up to 28 atoms. The k-meshes have 12 to 36 points.", "The Curie–Weiss temperature is much rougher than an ordering temperature, and can have the wrong sign where couplings compete.", "A coupling's neighbours are the number of such pairs that an atom of its first site has, on average.", "With the same couplings, quantum spins S would have mean-field and Curie–Weiss temperatures (S + 1)/S times as large as these classical ones.", "With a U the couplings and magnons may still be too strong. Classical spins order too low, which can hide that in the temperature.", "The remaining notes are on the crystal's structure and ground state.", "In our tests on five chlorides and bromides, the gap in r²SCAN with a U was up to 1.5 eV too narrow.", "r²SCAN+U+rVV10 can choose the wrong magnetic order, or give one to a crystal that really has none."], "caution": "Some of these results are doubtful; see the notes after them.", "values": {"curie_temperature_K": 0.83, "mean_field_temperature_K": 1.5, "curie_weiss_temperature_K": 1.5, "model_keeps_the_order": true, "magnon_bandwidth_meV": 0.92, "spin_wave_stiffness_meV_Å2": 0.93, "exchange_stiffness_pJ_per_m": 0.0, "mean_spins_with_what_they_induce_μB": {"Co": 3.0}, "chief_couplings": [{"pair": "Co–Co", "distance_Å": 6.62, "neighbours": 8, "J_meV": 0.09}, {"pair": "Co–Co", "distance_Å": 7.31, "neighbours": 4, "J_meV": -0.07}]}, "structure": {"cell": {"a": 7.307, "c": 8.279}, "sites": [["K", "2a", 0, 0, 0], ["Ag", "2b", 0, 0, 0.5], ["Co", "2c", 0, 0.5, 0.25], ["Br", "8g", 0.1962, 0.2441, 0.3323]], "relaxed_in": "r²SCAN+U+rVV10 (U = 2.3 eV on Co)", "starting_structure": "a calculated one from the Alexandria database"}, "ground_state": {"method": "r²SCAN+U+rVV10", "program": "dft", "energy_above_hull_meV_per_atom": 72, "magnetic_order": "ferromagnetic", "kind_of_order_is_decided_in_this_method": false}, "notes_on_the_results": {"notes": ["They are fitted to E = −Σ J e·e over pairs of unit vectors, so a positive J favours parallel spins. There are 3 couplings, out to 8.3 Å, which take in those of longer bonds. Of the couplings, 1 is too small to tell from none, and taken as none. The fit misses the energies by 0.01 meV per spin, where those energies span 0.70 meV per spin.", "All of one atom's couplings add up to: Co +0.40 meV.", "In the model this order is stable against every small turn, so no spiral, canting or other order lies lower.", "Couplings that oppose this order cancel 43% of those that favour it. The Monte Carlo's figure is sensitive to errors in that share.", "The magnons are from linear spin-wave theory without anisotropy. Their stiffness is the geometric mean of three principal values that run from 0.45 to 3.9 meV Å².", "The remaining notes are on the crystal's structure and ground state.", "The crystal's relaxation moved far from the starting structure.", "The magnetic order is undecided, since the lowest states are too close to rank with confidence."]}, "run_times": {"this_property": ["r²SCAN+U+rVV10 single point, 8 runs (spin-polarised): from 12 s (28 atoms, 12 k-points) to 43 s (28 atoms, 16 k-points) on 16 vCPUs, summing to 3.2 min.", "r²SCAN+U+rVV10 single point, 4 runs (14 atoms, spin-polarised): from 43 s (36 k-points) to 47 s (24 k-points) on 4 vCPUs (Intel Xeon), summing to 3.0 min.", "UppASD, classical Heisenberg Monte Carlo temperature scan with the model's ground state and spin waves (1 spin and 6 couplings per cell, supercells of some thousands of spins): 13 s on 16 vCPUs (Intel Xeon).", "Together these used 67 vCPU-minutes."]}}